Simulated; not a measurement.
{"formula": "CaMgBr4", "space_group": "P2/m", "property": "effective masses", "method": {"name": "r²SCAN+rVV10 without spin–orbit coupling or phonons, as the bare bands' conductivity masses, averaged over each edge's carriers at 300 K", "program": "The DFT code and BoltzTraP2 26.3.1", "known_error": "In our tests against HSE06 with spin–orbit coupling, r²SCAN's mean masses were 8% off for the electrons of 12 semiconductors and 13% off for the holes of nine, which were mostly too light."}, "notes": ["The layers lie in the ab plane.", "A carrier's mass is the harmonic mean over directions.", "The distance to the next band is the least at one k-point, among the states within 0.1 eV of the edge.", "The remaining notes are on the crystal's structure and ground state.", "The gap of a halide in r²SCAN+rVV10 is typically 25 to 35% too narrow, by our tests."], "values": {"electron_mass_mₑ": 0.4, "electron_masses_by_direction_mₑ": {"along b": 0.33, "at 10° from the normal to the bc plane": 0.38, "at 10° from c": 0.55}, "electron_mass_within_layers_mₑ": 0.36, "electron_density_of_states_mass_mₑ": 0.4, "effective_density_of_conduction_states_at_300_K_per_cm3": 6.3e+18, "conduction_bottom_at": "Γ", "distance_to_the_next_conduction_band_eV": 0.44, "hole_mass_mₑ": 1.3, "hole_masses_by_direction_mₑ": {"normal to the ab plane": 0.59, "along b": 3.3, "along a": 3.6}, "hole_mass_within_layers_mₑ": 3.4, "hole_density_of_states_mass_mₑ": 2.0, "effective_density_of_valence_states_at_300_K_per_cm3": 7.1e+19, "valence_top_at": "Γ", "distance_to_the_next_valence_band_eV": 0.16}, "structure": {"cell": {"a": 7.014, "b": 4.012, "c": 6.68, "beta": 109.88}, "sites": [["Ca", "1a", 0, 0, 0], ["Mg", "1e", 0.5, 0.5, 0], ["Br", "2m", 0.2722, 0, 0.7596], ["Br", "2n", 0.2683, 0.5, 0.246]], "relaxed_in": "r²SCAN+rVV10", "starting_structure": "a calculated one from the Alexandria database"}, "ground_state": {"method": "r²SCAN+rVV10", "program": "dft", "energy_above_hull_meV_per_atom": 19, "magnetic_order": "none"}, "run_times": {"this_property": ["r²SCAN+rVV10 single point with band energies (6 atoms, 54 k-points, bands at 93 k-points): 15 s on 4 vCPUs (Intel Xeon).", "r²SCAN+rVV10 single point with band energies, 4 runs (6 atoms, 54 k-points): from 6 s (bands at 284 k-points) to 8 s (bands at 320 k-points) on 16 vCPUs (Intel Xeon), summing to 28 s.", "BoltzTraP2, band interpolation and Boltzmann transport (6 atoms, 4 bands, 608 irreducible k-points): 11 s on 4 vCPUs (AMD EPYC).", "Together these used 9.2 vCPU-minutes."]}}